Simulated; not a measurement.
{"title": "Diffusion of Pt through Ni₃Si, by Ni vacancies", "series": ["Guests in Ni₃Si, on the Ni site", "Pt in silicides, on a metal's site"], "method": "Plane-wave PAW DFT in our DFT code, in a neutral periodic cell of the ideal crystal, of fixed size, at 0 K, with no zero-point energy or spin–orbit coupling. The learned potential PET-MAD-S 1.6 proposed starting structures, and gives none of the values. r²SCAN relaxed them with quicker settings: a 2×2×2 k-mesh, a smearing of 0.2 eV, coarser grids, larger cores for a host's late metals, and plane waves that fade out around 390 eV. r²SCAN's energies are single points at those structures, on a 7×7×7 mesh (interpolated from a coarser one) with that cutoff at 570 eV and a search for lower electronic and magnetic states, and are extrapolated from a smearing of 0.1 eV to none. PBEsol, RPBE and optB86b-vdW gave single points on the coarse mesh, with spin only where r²SCAN has moments and with those structures stretched to each one's own lattice, and take r²SCAN's correction for the mesh.", "search": "The potential found 9 forms and tried 36 paths between them. r²SCAN then made 9 relaxations, screened the saddles that could matter by single points, and made 5 climbing-image elastic bands, from bent starts. No saddle's vibrations were calculated. The search allows one vacancy, within 4.5 Å of the guest, and at most one host atom on a wrong site, so it leaves out clusters of vacancies. This is diffusion through the perfect lattice, while in a real film grain boundaries are often much faster.", "definitions": "The migration barrier is the highest saddle of the lowest path found on which the guest can travel without end, over the defect's lowest form. The pair has to travel as a whole, so the vacancy must also get round the guest, or leave it and come back. A binding energy is positive where the two attract. The activation energies are the highest saddle over the lone guest on its site, with and without the cost of making the vacancy, and hold at low temperature while few guests are paired. But where a vacancy costs less than the binding energy, most guests on these sites are paired in equilibrium, so the one with equilibrium vacancies counts from the pair, and equals the migration barrier. Clusters aren't allowed for. A guest that prefers another sort of site has to pay that difference too. A removed host atom goes to a reservoir at either of two limits. Each is where the host meets that pure element (face-centred cubic Ni; diamond-cubic Si) or, if that comes first, where the other element's vacancies cost nothing. Each method has its own limits, which are named as in r²SCAN. These are outer bounds, which ignore antisites, the host's other compounds and any that the guest would form. A relaxation volume is by how much the defect would swell a free crystal, and directions are on the conventional cell's three axes.", "known_errors": "Against measurements, the main method's activation energies with equilibrium vacancies, taken at a pure element's chemical potential or midway between the two and not at these records' narrower limits, were 51% off on average (2.25 eV, and at worst 101% too high, for Mo in MoSi₂) for 10 cases in TiC, ZrC, NbC, NiAl, MoSi₂, TiSi₂, CoSi₂ and TiN, and 9 were too high. That misses our mark for the values. The other functionals erred alike. The cell's size and the search's limits explain a part. The rest, which wasn't tested, is probably that real samples are off stoichiometry, and diffuse by clusters of defects or along boundaries. So diffusion in a real film may be many decades faster. The barrier wasn't checked apart from the other terms. In tests, a final mesh 1.6 times as dense moved 9 barriers by 0.01 eV on average (0.4% of their size, and 0.03 eV at most), and 21 vacancies' formation energies by 0.03 eV on average (1.4% of their size, and 0.13 eV at most). Cells of twice the size moved 14 barriers by 0.09 eV on average (3.0% of their size, and 0.39 eV at most), and 12 vacancies' formation energies by 0.07 eV on average (2.3% of their size, and 0.29 eV at most). VASP in our DFT code's place moved 7 barriers by 0.01 eV on average (0.3% of their size, and 0.02 eV at most), and 4 vacancies' formation energies by 0.01 eV on average (0.3% of their size, and 0.02 eV at most). The search can miss a lower path or form. Of 53 routes that a test searched again, twice as hard and with other potentials, 4 ended with a saddle or a resting form over 0.1 eV lower, and 2 with one that much higher, by up to 23% of the barrier. Binding energies are less sure in proportion. The denser mesh moved 7 of them by 0.03 eV on average (9% of their size, and 0.06 eV at most), and the larger cells moved 10 by 0.04 eV (10%, and 0.14 eV at most).", "doubts": ["Some of these results are doubtful; see the notes after them."], "host": {"name": "Ni₃Si", "structure": "Cu₃Au type", "space_group": "Pm-3m (221)", "r²SCAN lattice constants, Å": [3.464, 3.464, 3.464], "r²SCAN bulk modulus, GPa": 240, "supercell": "108 sites, at least 10.39 Å from their images", "formation energy, eV per atom": {"r²SCAN": -0.43, "PBEsol": -0.53, "RPBE": -0.43, "optB86b-vdW": -0.45}, "r²SCAN mean Bader charges, e": {"Ni": -0.16, "Si": 0.47}, "r²SCAN chemical potentials, in eV from the pure elements'": {"Ni-rich": {"Ni": 0.0, "Si": -1.74}, "Si-rich": {"Ni": -0.58, "Si": 0.0}}}, "values": {"migration barrier, eV": {"r²SCAN": 1.24, "PBEsol": 1.27, "RPBE": 1.09, "optB86b-vdW": 1.15}, "vacancy's formation energy, eV": {"against pure Ni": {"r²SCAN": 1.57, "PBEsol": 1.7, "RPBE": 1.43, "optB86b-vdW": 1.56}, "Ni-rich": {"r²SCAN": 1.57, "PBEsol": 1.7, "RPBE": 1.43, "optB86b-vdW": 1.56}, "Si-rich": {"r²SCAN": 0.99, "PBEsol": 1.0, "RPBE": 0.86, "optB86b-vdW": 0.96}}, "activation energy with equilibrium vacancies, eV": {"Ni-rich": {"r²SCAN": 2.57, "PBEsol": 2.76, "RPBE": 2.32, "optB86b-vdW": 2.5}, "Si-rich": {"r²SCAN": 1.99, "PBEsol": 2.05, "RPBE": 1.75, "optB86b-vdW": 1.9}}, "binding energy of the lowest pair, eV": {"r²SCAN": 0.24, "PBEsol": 0.21, "RPBE": 0.2, "optB86b-vdW": 0.21}, "activation energy at a fixed concentration of vacancies, eV": {"r²SCAN": 1.01, "PBEsol": 1.06, "RPBE": 0.89, "optB86b-vdW": 0.95}, "r²SCAN binding energy of a pair 4.24 Å apart, partly with the quicker settings, eV": 0.01, "the path's highest hop that moves the guest": {"in which": "the guest moves 2.14 Å", "its top over the lowest pair, eV": {"r²SCAN": 1.12, "PBEsol": 1.07, "RPBE": 0.89, "optB86b-vdW": 0.93}}, "directions": "That barrier is for travel in all three dimensions.", "agreement": "r²SCAN, PBEsol, RPBE and optB86b-vdW put the migration barrier from 1.09 to 1.27 eV, a spread of 15% of r²SCAN's value."}, "rates": {"about": "Each is log₁₀ of a rate in s⁻¹, as ν exp(−E/kT) with that functional's energy. ν is 4.4 THz, the frequency in a sine-shaped well of the limiting hop's r²SCAN height, length and mass. That leaves out the entropy and the number of equivalent hops, which can add two or more decades, and an error of 0.1 eV is 0.75 decades at 400 °C.", "one pair's passages over the highest saddle": {"100 °C": {"r²SCAN": -4.2, "PBEsol": -4.5, "RPBE": -2.0, "optB86b-vdW": -2.9}, "400 °C": {"r²SCAN": 3.3, "PBEsol": 3.1, "RPBE": 4.5, "optB86b-vdW": 4.0}, "800 °C": {"r²SCAN": 6.8, "PBEsol": 6.7, "RPBE": 7.5, "optB86b-vdW": 7.2}}}, "the lowest form, in r²SCAN": {"form": "The guest is on a site of Ni, 0.16 Å from its centre. Empty site: Ni (2.3 Å from the guest).", "guest's nearest atoms' distances, Å": {"Si": [2.43, 2.43, 2.6, 2.6], "Ni": [2.49, 2.49, 2.51, 2.54, 2.55, 2.55, 2.61]}, "guest's Bader charge, e": -1.09, "guest's Bader volume, Å³": 17.8, "guest's moment, μB": 0.0, "relaxation volume, Å³": 2.6, "atoms around the guest (x y z from it, Å)": "Si 1.80 -1.64 -0.07; Si -1.80 -1.64 -0.07; Ni -1.77 0.13 1.75; Ni 1.77 0.13 1.75; Ni 0.00 -1.62 -1.91; Ni 0.00 1.87 1.71; Ni 1.75 0.14 -1.85; Ni -1.75 0.14 -1.85; Si 1.76 1.91 -0.06; Si -1.76 1.91 -0.06; Ni 0.00 1.88 -1.81; Ni 0.00 -3.24 -0.06; Ni 0.00 0.08 3.39; Ni 3.45 0.15 -0.07; Ni -3.45 0.15 -0.07"}, "the highest saddle, in r²SCAN": {"on a hop in which": "an atom of Ni moves 2.38 Å", "that atom's nearest atoms' distances, Å": {"Si": [2.23, 2.24], "Ni": [2.32, 2.32, 2.66, 2.68, 2.75], "Pt": [2.58]}, "guest's nearest atoms' distances, Å": {"Ni": [2.5, 2.5, 2.5, 2.52, 2.53, 2.53, 2.54, 2.58], "Si": [2.5, 2.5, 2.58, 2.58]}, "guest's Bader charge, e": -1.02, "guest's Bader volume, Å³": 16.7, "guest's moment, μB": 0.03, "relaxation volume, Å³": 5.1, "atoms around the guest (x y z from it, Å)": "Ni 0.06 -1.75 -1.78; Ni 0.06 1.75 -1.78; Ni 1.77 0.00 1.76; Si -1.78 -1.76 0.02; Si -1.78 1.76 0.02; Ni -1.75 0.00 -1.81; Ni 0.00 -1.76 1.82; Ni 0.00 1.76 1.82; Ni -1.76 0.00 1.82; Si 1.72 -1.92 0.06; Si 1.72 1.92 0.06; Ni 2.45 0.00 -0.82; Ni 0.08 0.00 -3.44; Ni -3.45 0.00 0.01; Ni -0.02 -3.46 0.02; Ni -0.02 3.47 0.02"}, "path": {"about": "Energies here are r²SCAN's with the quicker settings, over form A, which is the lowest with the final ones. These hops can be repeated without end, and each round advances the guest by 2.45 Å along [0 1 -1] on average.", "forms": {"A": {"energy, eV": 0.0, "form": "The guest is on a site of Ni, 0.16 Å from its centre. Empty site: Ni (2.3 Å from the guest)."}, "B": {"energy, eV": 0.24, "form": "The guest is on a site of Ni, 0.01 Å from its centre. Empty site: Ni (3.5 Å from the guest)."}, "C": {"energy, eV": 0.11, "form": "The guest is on a site of Ni, 0.04 Å from its centre. Empty site: Ni (3.4 Å from the guest)."}}, "hops": [{"from": "A", "to": "B", "in which": "an atom of Ni moves 2.38 Å", "top, eV": 1.31}, {"from": "B", "to": "A", "in which": "an atom of Ni moves 2.38 Å", "top, eV": 1.31}, {"from": "A", "to": "C", "in which": "an atom of Ni moves 2.31 Å", "top, eV": 1.04}, {"from": "C", "to": "A", "in which": "an atom of Ni moves 2.31 Å", "top, eV": 1.04}, {"from": "A", "to": "A", "in which": "the guest moves 2.14 Å", "top, eV": 1.13}]}, "notes_on_the_results": {"doubts": ["A host atom's hop limits the path, and atoms can take wrong sites well under its top. Cycles with two host atoms on wrong sites weren't tried, so the barrier is an upper bound."]}, "run_times": ["r²SCAN relaxation of the perfect supercell, in our DFT code (108 atoms): 38 s on 16 vCPUs (AMD EPYC).", "r²SCAN single points at the full cutoff, on the fine mesh with a search for lower electronic states, and on the coarse mesh, in our DFT code, 9 runs (107 to 108 atoms): 65 to 109 s each on one H100.", "single points in PBEsol, RPBE, optB86b-vdW, in our DFT code, 4 runs (107 to 108 atoms): 26 to 149 s each on one H100.", "relaxations of a reference crystal or molecule in each functional, in our DFT code, 8 runs (1 to 8 atoms): 9 to 31 s each on 8 vCPUs (AMD EPYC, AMD EPYC 9755).", "a search for forms and paths with the learned potential PET-MAD-S 1.6, which only proposes structures (107 atoms): 554 s on 8 vCPUs (AMD EPYC).", "a stretch of the search for the lowest path, which is many r²SCAN relaxations and elastic bands, in our DFT code (107 atoms): 62 s on one H100.", "a search for single sites' forms with the learned potential PET-MAD-S 1.6, which only proposes structures, 2 runs (107 to 108 atoms): 99 to 270 s each on 4 vCPUs (AMD EPYC, Intel Xeon).", "r²SCAN relaxations of one site, in our DFT code, 2 runs (107 to 108 atoms): 49 to 102 s each on 8 vCPUs (AMD EPYC, AMD EPYC 9755)."]}